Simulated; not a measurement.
{"fragment": "I2", "formula": "I2", "face": "Cu(111)", "about": "Part of a network of reactions for the thermal atomic layer deposition of Cu on itself. The slab was cut from the crystal at rev-vdW-DF2's lattice (a = 3.608 Å), and is 6.2 Å thick, with its lowest 50% of atoms held. In rev-vdW-DF2's tests of this slab with Cl, CO and an adatom, a finer k-mesh than the energies' moved an energy of adsorption by up to 0.02 eV (1.4%), a wider cell (where the site was the same) by 0.03 eV (2.2%), and more held layers by 0.04 eV (3.0%), where the percentages are of those energies' mean size.", "method": "Plane-wave PAW DFT. rev-vdW-DF2 made the structures and vibrations, from starts that learned potentials proposed, and r²SCAN+rVV10, optB88-vdW and RPBE are single points on those structures. optB88-vdW is close kin to rev-vdW-DF2, so their agreement shows little, and RPBE has no dispersion, so it binds large fragments too weakly. A star marks what is adsorbed. Each fragment is alone in its cell on a clean face, where a film that grows is crowded and rough. Energies are electronic, with no zero-point energy unless they say so. The slab is Cu64, with its lowest 32 atoms held, in a cell of 0.90 nm² by 22.5 Å, with a dipole correction. Its k-mesh is 2×2 shifted for structures and 4×4 shifted for energies, which are extrapolated from a Gaussian smearing of 0.2 eV. Each energy had a search for lower electronic states. rev-vdW-DF2's also tested for a magnet, and the other methods have spin only where it found one. Free molecules and solids were relaxed in rev-vdW-DF2 too, in cells and meshes of their own, and each method has one cutoff for them and the slab. Atoms count as bonded within 1.22 times the sum of their covalent radii plus 0.1 Å, and hollows of different stacking aren't told apart. Wavenumbers are with the slab held still, so by the reduced mass the stretch of a bond to one of its atoms is too low, by up to about half where that atom is much the lighter.", "search": "The learned potential PET-MAD relaxed 40 starts, which were made by docking it at random sites. Another learned potential relaxed 48 more starts. DFT relaxed 2 of the proposed structures.", "known_errors": ["Against 9 binding energies of H, O and small molecules on Ru, Rh and Ir, derived from measurements, the mean absolute error was 0.33 eV (29% of the mean size) in rev-vdW-DF2, 0.49 (43%) in r²SCAN+rVV10, 0.33 (29%) in optB88-vdW and 0.29 (25%) in RPBE. In rev-vdW-DF2, all of them were too strong. RPBE's error is mostly that of NH₃ and two alkanes, which it binds too weakly or not at all. In rev-vdW-DF2, 7 differences between them of over 0.2 eV (0.61 on average) were 25% off, and 100% had the right sign. So rev-vdW-DF2 missed our pass mark (0.2 eV and 25%, with differences under 50% off and 85% right in sign). Trends between faces are barely tested. No measured case had a halogen, a precursor or a large ligand, or was on Mo or a compound.", "A random 75 early fragments were searched again, about three times as hard and from another seed. In rev-vdW-DF2 that found a state over 0.1 eV lower (3% of a mean formation energy) in 6 of them, by at most 0.8 eV. The larger ones among them had had about 50 to 65 starts on PET-MAD, where later ones have 112."], "first_starts_that_became_something_else_on_PET-MAD": {"2 I*": 40}, "outcome": "No minimum was found in which it stays whole. In rev-vdW-DF2 the lowest of its starts relaxed to 2 I*.", "run_times": ["a search for a fragment's poses with the learned potential PET-MAD (66 atoms): 103 s on 16 vCPUs (Intel Xeon).", "relaxations with a learned potential, and not DFT (66 atoms): 7 s on one shared H100.", "rev-vdW-DF2 relaxation of a slab, 3 runs (64 to 66 atoms): 33 to 96 s each on 16 vCPUs (AMD EPYC, Intel Xeon).", "rev-vdW-DF2 single point on a slab, with a search for lower electronic states, 2 runs (64 atoms): 61 to 339 s each on 16 vCPUs (AMD EPYC, Intel Xeon).", "r²SCAN+rVV10 single point on a slab, with a search for lower electronic states (64 atoms): 156 s on 16 vCPUs (AMD EPYC).", "optB88-vdW single point on a slab, with a search for lower electronic states (64 atoms): 51 s on 16 vCPUs (AMD EPYC).", "RPBE single point on a slab, with a search for lower electronic states (64 atoms): 42 s on 16 vCPUs (AMD EPYC)."]}